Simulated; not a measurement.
{"formula": "BaO3", "space_group": "Aea2", "property": "electronic permittivity and Born charges", "method": {"name": "HSE06 perturbation theory, with the ions held, on the structure from r²SCAN", "program": "dft", "known_error": "In our tests of HSE06 on 19 crystals without moments, the electronic permittivity was typically 2% from the measured one, and at worst 35% too low."}, "notes": ["The indices and the reflectance, at normal incidence, hold well below the gap and above the vibrations, and the polarisability is by Clausius and Mossotti's relation. A single permittivity is a mean over directions, and the single index and the reflectance follow from the mean electronic permittivity. The principal indices are listed lowest first, and the birefringence is their spread.", "Tensors have x along a and y in the plane of a and b, and a Born tensor is that of the atom at its site's listed position, with a row for each direction of the field. An element's sites are numbered in the structure's order.", "The structure's stability wasn't tested in HSE06.", "The remaining notes are on the crystal's structure and ground state.", "The gap in r²SCAN is typically 20 to 30% too narrow, by our tests."], "structure": {"cell": {"a": 5.863, "b": 7.225, "c": 6.33}, "sites": [["Ba", "4a", 0, 0, 0], ["O", "4a", 0, 0, 0.4721], ["O", "8b", 0.093, 0.1436, 0.6061]], "relaxed_in": "r²SCAN", "starting_structure": "a calculated one from the Open Quantum Materials Database"}, "values": {"electronic_permittivity": 2.8, "refractive_index": 1.67, "principal_refractive_indices": [1.636, 1.659, 1.726], "birefringence": 0.09, "reflectance_below_the_gap": 0.064, "electronic_polarisability_Å3_per_formula_unit": 6.01, "electronic_permittivity_tensor": [[2.75, 0, 0], [0, 2.98, 0], [0, 0, 2.68]], "born_charges_e": [{"site": "Ba", "mean": 2.65, "tensor": [[2.77, 0.28, 0], [0, 2.64, 0], [0, 0, 2.53]]}, {"site": "O1", "mean": -0.25, "tensor": [[-0.47, 0.35, 0], [0.29, 0.31, 0], [0, 0, -0.58]]}, {"site": "O2", "mean": -1.2, "tensor": [[-1.15, 0.02, 0.04], [0.07, -1.48, -0.07], [0.25, 0.25, -0.98]]}]}, "ground_state": {"method": "r²SCAN", "program": "dft", "energy_above_hull_meV_per_atom": 103, "magnetic_order": "none"}, "run_times": {"this_property": ["HSE06 single point (8 atoms, 32 k-points): 12 s on 16 vCPUs (AMD EPYC).", "HSE06 DFPT permittivity and Born charges with their ground state (8 atoms, 32 k-points, 32-point k-mesh for the field's response in a reduced basis, 256-point k-mesh for the sum of the electric susceptibility, 3×3×3 k-mesh for the exact exchange in that response): 15 min on 16 vCPUs (AMD EPYC).", "Together these used 3.9 vCPU-hours."]}}